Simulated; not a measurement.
{"formula": "Ba2BiScO6", "space_group": "Fm-3m", "property": "spin–orbit splittings at the band edges", "method": {"name": "r²SCAN with spin–orbit coupling", "program": "dft", "known_error": "In our tests on 11 semiconductors with no atom heavier than tellurium, r²SCAN's split-off energies were typically 5% under the measured ones (in Carrier and Wei, arXiv:cond-mat/0403409), while its gaps are usually too narrow, and its spin splittings have had only one test against measurement (Sakano et al., arXiv:1205.3005)."}, "notes": ["The bands, and so the gap, were made self-consistent with spin–orbit coupling, with no atom moved.", "The crystal has an inversion, which with time reversal keeps every level twofold, so no band's spins are split.", "The remaining notes are on the crystal's structure and ground state.", "The gap in r²SCAN is typically 20 to 30% too narrow, by our tests."], "caution": "Some of these results are doubtful; see the notes after them.", "values": {"r²SCAN_gap_without_the_coupling_eV": 2.38, "r²SCAN_gap_with_the_coupling_eV": 2.41, "valence_top_at": "Γ", "conduction_bottom_at": "X", "valence_spin_splitting_meV": 0, "valence_spin_splitting_coefficient_α_eV_Å": 0, "conduction_spin_splitting_meV": 0, "conduction_spin_splitting_coefficient_α_eV_Å": 0}, "structure": {"cell": {"a": 8.383}, "sites": [["Ba", "8c", 0.25, 0.25, 0.25], ["Bi", "4a", 0, 0, 0], ["Sc", "4b", 0.5, 0.5, 0.5], ["O", "24e", 0.2499, 0, 0]], "relaxed_in": "r²SCAN", "starting_structure": "a calculated one from the Alexandria database"}, "ground_state": {"method": "r²SCAN", "program": "dft", "energy_above_hull_meV_per_atom": 0, "magnetic_order": "none"}, "notes_on_the_results": {"notes": ["Without the coupling, the valence edge at Γ is a threefold level. With it, the second pair of levels there lies under 1 meV lower than the first, and the third 18 meV lower. The closest fit to one threefold level has a split-off energy of 18 meV. That doesn't count as a value, since without the coupling another level lies 448 meV lower, and the coupling here may be strong enough to mingle the two.", "Without the coupling, the conduction edge isn't a threefold level that lies clear of the other bands, so it gets no split-off energy."]}, "run_times": {"this_property": ["r²SCAN+SOC single point with band energies (10 atoms, 4×4×4 k-mesh, with a search for the band edges over many further k-points): 7 s on 16 vCPUs (AMD EPYC)."]}}